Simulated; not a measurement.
{"material": "PtSn₄ on 3C-SiC(110)", "family": "contacts to silicon carbide", "design": {"semiconductor": "3C-SiC", "face": "(110)", "contact": "PtSn4"}, "name": "PtSn₄ on 3C-SiC(110)", "semiconductor": "3C-SiC", "semiconductor_face": "(110)", "contact": "PtSn4", "contact_structure": "relaxed from COD 1522862", "contact_space_group": "Ccce", "spin": "none, so any magnetic order is left out", "terminating_element": null, "segregated_element": null, "method": "Periodic cells of alternating semiconductor and contact, each with two interfaces and its own orientation of the contact, which takes the strain. The learned potential PET-MAD chose each cell's endings and arrangement. Our DFT code then relaxed all but the semiconductor's middle in r²SCAN (PAW, 480 eV). A barrier joins r²SCAN's Fermi level to the bulk's HSE06 band edges through the electrostatic potential in that middle, with spin–orbit coupling in the valence edge. It and the interface energy are means of the cell's two interfaces. The interface energy is against the bulk semiconductor and the strained contact, whose strain energy is the learned potential's, at the chemical potentials given, which are in the middle of any range that is left free, and against the pure element for any added atoms. That with no reservoir has each cell at the potentials that favour it least, of those that the two crystals allow. A relaxation has settled once its forces are under 0.12 eV/Å and the next step promises under 0.03 eV, or once they are under 0.35 eV/Å and two steps have gained under 0.03 eV.", "check_against_measurements": {"summary": "This method failed its comparison with measurements on such contacts. Against 8 published barriers of cleanly laid or reacted contacts on bare 6H-SiC, it was 0.39 eV off (root mean square), and 0.18 eV too high on average. Seven more, on oxygen-covered 3C-SiC, were 0.71 eV too low. Over all 15, the difference between two contacts was 0.51 eV off, which is worse than the 0.41 eV of predicting none, and had the right sign in only 12 of 23 pairs that differ by 0.2 eV or more. Most compounds, and interface energies, are unchecked. The calculated gaps are 0.11 to 0.14 eV under the measured ones in Hara's thesis (Kyoto University). So these values are this method's, and aren't known to be a real contact's.", "properties": {}}, "notes": ["every interface is clean and at 0 K; the search lets the outer 3 to 4 Å of each crystal mix, which for a reactive metal can take up most or all of the contact, as that may be only 11 Å thick", "the search is short and can miss the lowest arrangement, and the barriers have no image lowering or band bending", "the k-mesh is shifted to leave out the zone's centre, so states at a band's very edge aren't sampled; a negative barrier means that the Fermi level lies in the band, and its size is rough", "VASP supplied the band edges' small steps from the k-mesh to the true extrema, and the spin–orbit shift"], "electron_barrier_eV": 0.64, "hole_barrier_eV": 1.58, "hse06_band_gap_eV": 2.22, "interface_energy_J_per_m2": 1.9, "interface_energy_with_no_reservoir_J_per_m2": 2.13, "values_are": "means over the cells", "cells_without_a_result": 0, "barrier_standard_error_eV": 0.19, "barrier_standard_error_is": "from the 0.27 eV by which such a contact's cells usually scatter", "chemical_potentials_against_the_elements_eV": {"Si": -0.36, "C": -0.36, "Pt": -0.8, "Sn": -0.2}, "cells": [{"contact_face": "(021)", "contact_strains_percent": [0.9, -4.8], "area_angstrom2": 53.6, "formula": "C61Pt7Si64Sn28", "electron_barrier_eV": 0.48, "hole_barrier_eV": 1.75, "interface_energy_J_per_m2": 1.84, "rough_electron_barriers_at_the_semiconductors_upper_and_lower_faces_from_the_field_in_its_middle_eV": [0.64, 0.31], "k_mesh": [6, 4, 1], "largest_force_eV_per_angstrom": 0.103, "relaxation_settled": true, "thickest_mixed_layer_angstrom": 0.0, "contact_atoms": 35, "contact_atoms_over_3.6_angstrom_from_the_semiconductors": 25, "structure_from_the_learned_potential": {"lattice_angstrom": [[-6.157, 0.0, 0.0], [-3.079, -8.707, 0.0], [0.644, 3.181, 40.493]], "species": ["Sn", "Sn", "Sn", "Pt", "Sn", "Sn", "Sn", "Sn", "Sn", "Pt", "Si", "C", "Si", "C", "Si", "Si", "Si", "C", "C", "Si", "C", "C", "Si", "Si", "C", "C", "Si", "Si", "Si", "Si", "C", "C", "Si", "C", "C", "C", "C", "Si", "Si", "Si", "Si", "C", "Si", "C", "Si", "C", "Si", "C", "Si", "C", "Si", "C", "Si", "C", "Si", "C", "Si", "C", "Si", "C", "Si", "C", "Si", "C", "Si", "C", "Si", "C", "Si", "C", "Si", "C", "Si", "C", "Si", "C", "Si", "C", "Si", "C", "Si", "C", "Si", "C", "Si", "C", "Si", "C", "Si", "C", "Si", "C", "Si", "C", "Si", "C", "Si", "C", "Si", "C", "Si", "C", "Si", "C", "Si", "C", "Si", "Si", "C", "Si", "C", "C", "C", "Si", "Si", "C", "C", "C", "Si", "Si", "Si", "C", "Si", "C", "C", "Si", "Si", "C", "Si", "Si", "C", "Si", "C", "C", "Si", "Sn", "Pt", "Sn", "Sn", "Sn", "Sn", "Sn", "Pt", "Sn", "Sn", "Sn", "Sn", "Pt", "Sn", "Sn", "Sn", "Sn", "Pt", "Sn", "Sn", "Sn", "Sn", "Pt", "Sn", "Sn"], "cartesian_positions_angstrom": [[-7.041, -2.465, -16.426], [-4.494, -6.689, -16.106], [-7.4, -5.805, -15.647], [-5.039, -4.039, -15.402], [-3.625, -1.64, -15.341], [-4.413, -8.142, -13.577], [-7.739, -8.007, -13.62], [-3.04, -4.053, -13.412], [-6.276, -3.91, -13.115], [-3.069, -1.188, -12.432], [-4.602, -6.46, -11.58], [-3.09, -5.372, -11.563], [-7.714, -6.448, -11.541], [-6.155, -5.431, -11.512], [-4.929, -2.106, -11.437], [-1.186, -2.025, -11.391], [-3.081, -0.012, -10.138], [-4.609, -7.628, -10.07], [-7.718, -7.637, -10.064], [-3.076, -4.295, -10.043], [-1.498, -3.247, -9.99], [-4.65, -3.253, -9.98], [-6.168, -0.046, -9.978], [-6.153, -4.376, -9.966], [-3.079, -1.079, -8.53], [-3.077, -5.429, -8.506], [-4.61, -6.541, -8.488], [-7.706, -6.544, -8.483], [-1.538, -2.168, -8.449], [-4.618, -2.168, -8.449], [-6.159, -5.471, -8.458], [-6.156, -1.087, -8.43], [-6.156, -8.7, -6.955], [-4.615, -7.617, -6.939], [-7.698, -7.618, -6.936], [-1.542, -3.268, -6.926], [-4.616, -3.269, -6.925], [-3.078, -4.36, -6.935], [-6.158, -4.362, -6.922], [-3.078, -8.698, -6.906], [-7.695, -6.53, -5.387], [-6.157, -1.09, -5.383], [-4.619, -6.53, -5.388], [-3.079, -1.084, -5.408], [-4.616, -2.177, -5.385], [-6.157, -5.443, -5.386], [-1.541, -2.177, -5.384], [-3.078, -5.445, -5.395], [-6.157, -4.354, -3.848], [-7.696, -7.619, -3.848], [-3.079, -4.354, -3.848], [-4.618, -7.619, -3.848], [-3.079, 0.0, -3.848], [-4.618, -3.265, -3.848], [0.0, 0.0, -3.848], [-1.539, -3.265, -3.848], [-4.618, -2.177, -2.309], [-6.157, -5.442, -2.309], [-1.539, -2.177, -2.309], [-3.079, -5.442, -2.309], [-4.618, -6.531, -2.309], [-3.079, -1.088, -2.309], [-7.696, -6.531, -2.309], [-6.157, -1.088, -2.309], [-3.079, 0.0, -0.77], [-4.618, -3.265, -0.77], [0.0, 0.0, -0.77], [-1.539, -3.265, -0.77], [-3.079, -4.354, -0.77], [-4.618, -7.619, -0.77], [-6.157, -4.354, -0.77], [-7.696, -7.619, -0.77], [-4.618, -6.531, 0.77], [-3.079, -1.088, 0.77], [-7.696, -6.531, 0.77], [-6.157, -1.088, 0.77], [-1.539, -2.177, 0.77], [-3.079, -5.442, 0.77], [-4.618, -2.177, 0.77], [-6.157, -5.442, 0.77], [-3.079, -4.354, 2.309], [-4.618, -7.619, 2.309], [-6.157, -4.354, 2.309], [-7.696, -7.619, 2.309], [0.0, 0.0, 2.309], [-1.539, -3.265, 2.309], [-3.079, 0.0, 2.309], [-4.618, -3.265, 2.309], [-1.539, -2.177, 3.848], [-3.079, -5.442, 3.848], [-4.618, -2.177, 3.848], [-6.157, -5.442, 3.848], [-7.696, -6.531, 3.848], [-6.157, -1.088, 3.848], [-4.618, -6.531, 3.848], [-3.079, -1.088, 3.848], [-0.002, 0.001, 5.392], [-1.538, -3.266, 5.394], [-3.077, 0.001, 5.383], [-4.619, -3.268, 5.379], [-6.157, -4.358, 5.398], [-7.696, -7.621, 5.391], [-3.078, -4.355, 5.384], [-4.618, -7.618, 5.393], [-4.621, -2.173, 6.906], [-3.073, -5.455, 6.917], [-1.541, -2.178, 6.935], [-7.696, -6.537, 6.933], [-3.081, -1.084, 6.922], [-4.612, -6.536, 6.939], [-6.16, -1.085, 6.942], [-6.156, -5.451, 6.955], [-4.616, -3.29, 8.405], [-3.082, -4.374, 8.445], [-6.154, -8.685, 8.451], [-1.541, -3.28, 8.476], [-7.705, -7.599, 8.495], [-4.613, -7.611, 8.501], [-9.224, -8.721, 8.5], [-6.163, -4.358, 8.503], [-4.498, -2.246, 9.942], [-3.023, -1.079, 9.951], [-1.514, -2.195, 10.02], [-3.146, -5.422, 10.042], [-6.087, -1.182, 10.053], [-4.647, -6.522, 10.064], [-7.728, -6.509, 10.064], [-6.189, -5.399, 10.12], [-3.434, -3.998, 11.284], [-6.116, -8.703, 11.473], [-7.658, -7.698, 11.518], [-6.108, -0.03, 11.543], [-1.727, -3.235, 11.554], [-4.566, -7.668, 11.56], [-6.499, -4.452, 11.804], [-2.696, -1.966, 13.189], [-4.741, -3.843, 13.33], [-7.555, -6.382, 13.317], [-4.316, -6.469, 13.46], [-5.866, -1.392, 13.832], [-6.698, -4.115, 15.406], [-7.044, -8.508, 15.374], [-1.795, -1.6, 15.713], [-3.676, -3.598, 15.982], [-4.011, -7.749, 16.123], [-6.004, -6.132, 17.622], [-5.925, -1.933, 17.603], [-8.037, -7.984, 17.889], [-2.87, -5.365, 18.286], [-2.931, -1.146, 18.255], [-6.913, -3.769, 19.823], [-3.949, -8.174, 19.667], [-4.882, -5.594, 20.201], [-3.846, -3.004, 20.533], [-6.951, -7.441, 20.531], [-6.189, -1.272, 21.783], [-2.821, -5.868, 22.066], [-1.84, -3.285, 22.43], [-3.047, -0.756, 22.745], [-5.915, -5.102, 22.819]]}, "structure_relaxed_in_r2scan": {"lattice_angstrom": [[-6.157, 0.0, 0.0], [-3.079, -8.707, 0.0], [0.76, 3.114, 40.486]], "species": ["Sn", "Sn", "Sn", "Pt", "Sn", "Sn", "Sn", "Sn", "Sn", "Pt", "Si", "C", "Si", "C", "Si", "Si", "Si", "C", "C", "Si", "C", "C", "Si", "Si", "C", "C", "Si", "Si", "Si", "Si", "C", "C", "Si", "C", "C", "C", "C", "Si", "Si", "Si", "Si", "C", "Si", "C", "Si", "C", "Si", "C", "Si", "C", "Si", "C", "Si", "C", "Si", "C", "Si", "C", "Si", "C", "Si", "C", "Si", "C", "Si", "C", "Si", "C", "Si", "C", "Si", "C", "Si", "C", "Si", "C", "Si", "C", "Si", "C", "Si", "C", "Si", "C", "Si", "C", "Si", "C", "Si", "C", "Si", "C", "Si", "C", "Si", "C", "Si", "C", "Si", "C", "Si", "C", "Si", "C", "Si", "C", "Si", "Si", "C", "Si", "C", "C", "C", "Si", "Si", "C", "C", "C", "Si", "Si", "Si", "C", "Si", "C", "C", "Si", "Si", "C", "Si", "Si", "C", "Si", "C", "C", "Si", "Sn", "Pt", "Sn", "Sn", "Sn", "Sn", "Sn", "Pt", "Sn", "Sn", "Sn", "Sn", "Pt", "Sn", "Sn", "Sn", "Sn", "Pt", "Sn", "Sn", "Sn", "Sn", "Pt", "Sn", "Sn"], "cartesian_positions_angstrom": [[-7.082, -2.384, -16.431], [-4.559, -6.671, -16.117], [-7.447, -5.807, -15.606], [-5.113, -3.985, -15.428], [-3.638, -1.622, -15.343], [-4.411, -8.121, -13.617], [-7.731, -8.002, -13.659], [-3.065, -4.042, -13.423], [-6.265, -3.936, -13.108], [-3.054, -1.158, -12.406], [-4.589, -6.466, -11.594], [-3.079, -5.367, -11.562], [-7.709, -6.462, -11.558], [-6.149, -5.438, -11.493], [-4.872, -2.16, -11.452], [-1.176, -2.075, -11.434], [-3.082, -0.015, -10.143], [-4.609, -7.631, -10.065], [-7.709, -7.631, -10.052], [-3.066, -4.304, -10.042], [-1.486, -3.249, -9.985], [-4.639, -3.262, -9.961], [-6.159, -0.025, -9.99], [-6.143, -4.386, -9.958], [-3.074, -1.082, -8.526], [-3.073, -5.432, -8.497], [-4.605, -6.547, -8.494], [-7.702, -6.545, -8.486], [-1.534, -2.171, -8.453], [-4.613, -2.17, -8.449], [-6.152, -5.476, -8.448], [-6.154, -1.085, -8.44], [-6.154, -8.704, -6.962], [-4.611, -7.619, -6.939], [-7.697, -7.619, -6.936], [-1.538, -3.268, -6.925], [-4.616, -3.267, -6.921], [-3.078, -4.359, -6.938], [-6.155, -4.364, -6.923], [-3.076, -8.702, -6.917], [-7.694, -6.534, -5.391], [-6.156, -1.086, -5.385], [-4.617, -6.533, -5.393], [-3.078, -1.083, -5.404], [-4.616, -2.178, -5.386], [-6.156, -5.444, -5.383], [-1.539, -2.178, -5.388], [-3.077, -5.444, -5.393], [-6.157, -4.354, -3.848], [-7.696, -7.619, -3.848], [-3.079, -4.354, -3.848], [-4.618, -7.619, -3.848], [-3.079, 0.0, -3.848], [-4.618, -3.265, -3.848], [0.0, 0.0, -3.848], [-1.539, -3.265, -3.848], [-4.618, -2.177, -2.309], [-6.157, -5.442, -2.309], [-1.539, -2.177, -2.309], [-3.079, -5.442, -2.309], [-4.618, -6.531, -2.309], [-3.079, -1.088, -2.309], [-7.696, -6.531, -2.309], [-6.157, -1.088, -2.309], [-3.079, 0.0, -0.77], [-4.618, -3.265, -0.77], [0.0, 0.0, -0.77], [-1.539, -3.265, -0.77], [-3.079, -4.354, -0.77], [-4.618, -7.619, -0.77], [-6.157, -4.354, -0.77], [-7.696, -7.619, -0.77], [-4.618, -6.531, 0.77], [-3.079, -1.088, 0.77], [-7.696, -6.531, 0.77], [-6.157, -1.088, 0.77], [-1.539, -2.177, 0.77], [-3.079, -5.442, 0.77], [-4.618, -2.177, 0.77], [-6.157, -5.442, 0.77], [-3.079, -4.354, 2.309], [-4.618, -7.619, 2.309], [-6.157, -4.354, 2.309], [-7.696, -7.619, 2.309], [0.0, 0.0, 2.309], [-1.539, -3.265, 2.309], [-3.079, 0.0, 2.309], [-4.618, -3.265, 2.309], [-1.539, -2.177, 3.848], [-3.079, -5.442, 3.848], [-4.618, -2.177, 3.848], [-6.157, -5.442, 3.848], [-7.696, -6.531, 3.848], [-6.157, -1.088, 3.848], [-4.618, -6.531, 3.848], [-3.079, -1.088, 3.848], [-0.004, 0.0, 5.395], [-1.54, -3.265, 5.391], [-3.08, -0.002, 5.387], [-4.62, -3.266, 5.375], [-6.158, -4.36, 5.403], [-7.697, -7.621, 5.388], [-3.079, -4.355, 5.386], [-4.622, -7.619, 5.39], [-4.628, -2.175, 6.908], [-3.078, -5.451, 6.917], [-1.546, -2.179, 6.937], [-7.702, -6.537, 6.936], [-3.086, -1.083, 6.922], [-4.615, -6.537, 6.941], [-6.165, -1.082, 6.942], [-6.159, -5.452, 6.956], [-4.626, -3.283, 8.403], [-3.094, -4.369, 8.447], [-6.16, -8.683, 8.457], [-1.551, -3.279, 8.472], [-7.712, -7.596, 8.494], [-4.62, -7.608, 8.498], [-9.227, -8.722, 8.506], [-6.17, -4.356, 8.507], [-4.497, -2.241, 9.953], [-3.024, -1.067, 9.948], [-1.524, -2.194, 10.016], [-3.157, -5.417, 10.037], [-6.098, -1.184, 10.047], [-4.66, -6.522, 10.068], [-7.738, -6.512, 10.069], [-6.203, -5.395, 10.118], [-3.448, -4.004, 11.291], [-6.127, -8.71, 11.5], [-7.675, -7.702, 11.519], [-6.122, -0.038, 11.548], [-1.748, -3.239, 11.55], [-4.573, -7.665, 11.565], [-6.523, -4.465, 11.812], [-2.69, -1.984, 13.193], [-4.747, -3.847, 13.305], [-7.552, -6.403, 13.351], [-4.328, -6.47, 13.468], [-5.877, -1.399, 13.819], [-6.717, -4.108, 15.426], [-7.047, -8.497, 15.394], [-1.788, -1.598, 15.714], [-3.68, -3.596, 15.93], [-4.006, -7.738, 16.1], [-6.002, -6.072, 17.65], [-5.909, -1.919, 17.601], [-8.041, -7.963, 17.899], [-2.847, -5.338, 18.241], [-2.919, -1.171, 18.251], [-6.883, -3.706, 19.828], [-3.969, -8.183, 19.684], [-4.829, -5.556, 20.198], [-3.809, -3.003, 20.526], [-6.91, -7.442, 20.501], [-6.18, -1.214, 21.832], [-2.762, -5.861, 22.08], [-1.791, -3.261, 22.471], [-3.073, -0.781, 22.684], [-5.872, -5.15, 22.812]]}}, {"contact_face": "(111)", "contact_strains_percent": [1.8, -6.7], "area_angstrom2": 53.6, "formula": "C48Pt9Si48Sn26", "electron_barrier_eV": 0.8, "hole_barrier_eV": 1.42, "interface_energy_J_per_m2": 1.95, "rough_electron_barriers_at_the_semiconductors_upper_and_lower_faces_from_the_field_in_its_middle_eV": [0.91, 0.69], "k_mesh": [6, 4, 1], "largest_force_eV_per_angstrom": 0.046, "relaxation_settled": true, "thickest_mixed_layer_angstrom": 0.0, "contact_atoms": 35, "contact_atoms_over_3.6_angstrom_from_the_semiconductors": 22, "structure_from_the_learned_potential": {"lattice_angstrom": [[-6.157, 0.0, 0.0], [-3.079, -8.707, 0.0], [-1.08, -0.647, 34.824]], "species": ["Sn", "Pt", "Pt", "Sn", "Sn", "Sn", "Sn", "Si", "C", "Si", "C", "Si", "C", "Si", "C", "C", "C", "Si", "Si", "Si", "Si", "C", "C", "Si", "C", "Si", "C", "Si", "C", "Si", "C", "Si", "C", "Si", "C", "Si", "C", "Si", "C", "Si", "C", "Si", "C", "Si", "C", "Si", "C", "Si", "C", "Si", "C", "Si", "C", "Si", "C", "Si", "C", "Si", "C", "Si", "C", "Si", "C", "Si", "C", "Si", "C", "Si", "C", "Si", "C", "Si", "C", "Si", "C", "Si", "C", "Si", "C", "Si", "C", "Si", "C", "Si", "C", "Si", "C", "C", "Si", "Si", "Si", "C", "Si", "C", "C", "Si", "C", "C", "C", "C", "Si", "Si", "Si", "Sn", "Sn", "Sn", "Sn", "Pt", "Pt", "Pt", "Sn", "Sn", "Sn", "Sn", "Sn", "Pt", "Pt", "Sn", "Sn", "Sn", "Sn", "Sn", "Sn", "Sn", "Sn", "Pt", "Pt", "Sn", "Sn", "Sn", "Sn"], "cartesian_positions_angstrom": [[-2.304, -6.355, -12.443], [-1.547, -2.653, -10.903], [-4.527, -6.892, -10.916], [-6.248, -0.454, -10.648], [-6.307, -4.821, -10.597], [-3.512, -4.161, -10.165], [-6.586, -8.38, -10.149], [-1.538, -2.116, -8.529], [-6.122, -1.128, -8.469], [-4.618, -6.483, -8.478], [-3.094, -1.082, -8.437], [-7.674, -6.524, -8.415], [-3.065, -5.466, -8.414], [-4.592, -2.178, -8.398], [-6.171, -5.446, -8.42], [-1.549, -3.249, -6.975], [-4.616, -7.636, -6.966], [-9.228, -8.714, -6.961], [-6.171, -4.337, -6.946], [-6.161, -8.706, -6.919], [-3.067, -4.356, -6.917], [-7.702, -7.63, -6.899], [-4.613, -3.282, -6.9], [-7.697, -6.527, -5.379], [-6.16, -1.088, -5.398], [-4.617, -6.531, -5.403], [-3.077, -1.088, -5.382], [-4.619, -2.171, -5.378], [-6.159, -5.438, -5.395], [-1.54, -2.174, -5.403], [-3.076, -5.443, -5.38], [-6.157, -4.354, -3.848], [-7.696, -7.619, -3.848], [-3.079, -4.354, -3.848], [-4.618, -7.619, -3.848], [-3.079, 0.0, -3.848], [-4.618, -3.265, -3.848], [0.0, 0.0, -3.848], [-1.539, -3.265, -3.848], [-4.618, -2.177, -2.309], [-6.157, -5.442, -2.309], [-1.539, -2.177, -2.309], [-3.079, -5.442, -2.309], [-4.618, -6.531, -2.309], [-3.079, -1.088, -2.309], [-7.696, -6.531, -2.309], [-6.157, -1.088, -2.309], [-3.079, 0.0, -0.77], [-4.618, -3.265, -0.77], [0.0, 0.0, -0.77], [-1.539, -3.265, -0.77], [-3.079, -4.354, -0.77], [-4.618, -7.619, -0.77], [-6.157, -4.354, -0.77], [-7.696, -7.619, -0.77], [-4.618, -6.531, 0.77], [-3.079, -1.088, 0.77], [-7.696, -6.531, 0.77], [-6.157, -1.088, 0.77], [-1.539, -2.177, 0.77], [-3.079, -5.442, 0.77], [-4.618, -2.177, 0.77], [-6.157, -5.442, 0.77], [-3.079, -4.354, 2.309], [-4.618, -7.619, 2.309], [-6.157, -4.354, 2.309], [-7.696, -7.619, 2.309], [0.0, 0.0, 2.309], [-1.539, -3.265, 2.309], [-3.079, 0.0, 2.309], [-4.618, -3.265, 2.309], [-1.539, -2.177, 3.848], [-3.079, -5.442, 3.848], [-4.618, -2.177, 3.848], [-6.157, -5.442, 3.848], [-7.696, -6.531, 3.848], [-6.157, -1.088, 3.848], [-4.618, -6.531, 3.848], [-3.079, -1.088, 3.848], [-0.004, -0.009, 5.402], [-1.538, -3.254, 5.397], [-3.078, -0.008, 5.404], [-4.615, -3.253, 5.386], [-6.157, -4.343, 5.398], [-7.697, -7.631, 5.386], [-3.075, -4.34, 5.372], [-4.622, -7.63, 5.368], [-3.078, -5.466, 6.868], [-4.621, -6.53, 6.887], [-4.611, -2.16, 6.939], [-7.688, -6.535, 6.927], [-6.16, -5.45, 6.942], [-1.55, -2.184, 6.974], [-6.161, -1.105, 6.969], [-3.067, -1.086, 6.978], [-3.121, -4.375, 8.365], [-4.637, -3.299, 8.39], [-4.586, -7.597, 8.382], [-7.668, -7.634, 8.412], [-1.59, -3.331, 8.454], [-6.185, -4.334, 8.477], [-3.068, -8.667, 8.48], [-6.114, -8.656, 8.523], [-4.087, -6.297, 10.119], [-4.715, -2.523, 10.454], [-7.462, -6.948, 10.544], [-1.592, -2.725, 10.621], [-0.162, -0.344, 10.898], [-3.075, -0.559, 10.933], [-6.05, -4.788, 10.944], [-4.684, -0.386, 13.121], [-4.725, -8.337, 13.174], [-5.237, -5.285, 13.487], [-2.189, -6.008, 14.077], [-4.603, -2.601, 15.124], [-6.741, -4.273, 15.567], [-8.419, -8.524, 15.64], [-1.378, -1.562, 15.494], [-6.676, -6.757, 16.691], [-2.869, -4.195, 17.032], [-3.858, -7.007, 17.164], [-5.09, -0.805, 18.155], [-5.952, -3.675, 18.137], [-2.247, -1.119, 18.419], [-7.588, -6.289, 19.541], [-3.696, -8.021, 19.723], [-2.089, -3.576, 19.583], [-4.263, -5.156, 20.175], [-6.56, -1.858, 21.012], [-6.066, -8.142, 21.259], [-3.575, -2.383, 21.582]]}, "structure_relaxed_in_r2scan": {"lattice_angstrom": [[-6.157, 0.0, 0.0], [-3.079, -8.707, 0.0], [-1.055, -0.749, 34.716]], "species": ["Sn", "Pt", "Pt", "Sn", "Sn", "Sn", "Sn", "Si", "C", "Si", "C", "Si", "C", "Si", "C", "C", "C", "Si", "Si", "Si", "Si", "C", "C", "Si", "C", "Si", "C", "Si", "C", "Si", "C", "Si", "C", "Si", "C", "Si", "C", "Si", "C", "Si", "C", "Si", "C", "Si", "C", "Si", "C", "Si", "C", "Si", "C", "Si", "C", "Si", "C", "Si", "C", "Si", "C", "Si", "C", "Si", "C", "Si", "C", "Si", "C", "Si", "C", "Si", "C", "Si", "C", "Si", "C", "Si", "C", "Si", "C", "Si", "C", "Si", "C", "Si", "C", "Si", "C", "C", "Si", "Si", "Si", "C", "Si", "C", "C", "Si", "C", "C", "C", "C", "Si", "Si", "Si", "Sn", "Sn", "Sn", "Sn", "Pt", "Pt", "Pt", "Sn", "Sn", "Sn", "Sn", "Sn", "Pt", "Pt", "Sn", "Sn", "Sn", "Sn", "Sn", "Sn", "Sn", "Sn", "Pt", "Pt", "Sn", "Sn", "Sn", "Sn"], "cartesian_positions_angstrom": [[-2.285, -6.35, -12.31], [-1.573, -2.654, -10.946], [-4.542, -6.892, -10.88], [-6.259, -0.455, -10.656], [-6.317, -4.794, -10.539], [-3.538, -4.157, -10.187], [-6.625, -8.348, -10.128], [-1.55, -2.112, -8.551], [-6.126, -1.137, -8.486], [-4.621, -6.482, -8.471], [-3.105, -1.079, -8.451], [-7.67, -6.519, -8.409], [-3.064, -5.467, -8.422], [-4.59, -2.187, -8.406], [-6.169, -5.44, -8.395], [-1.554, -3.244, -6.987], [-4.615, -7.64, -6.966], [-9.226, -8.717, -6.956], [-6.172, -4.331, -6.93], [-6.165, -8.711, -6.916], [-3.067, -4.36, -6.916], [-7.704, -7.634, -6.892], [-4.612, -3.282, -6.898], [-7.697, -6.532, -5.377], [-6.16, -1.091, -5.4], [-4.617, -6.531, -5.403], [-3.077, -1.088, -5.38], [-4.617, -2.172, -5.377], [-6.16, -5.437, -5.39], [-1.542, -2.173, -5.406], [-3.075, -5.444, -5.38], [-6.157, -4.354, -3.848], [-7.696, -7.619, -3.848], [-3.079, -4.354, -3.848], [-4.618, -7.619, -3.848], [-3.079, 0.0, -3.848], [-4.618, -3.265, -3.848], [0.0, 0.0, -3.848], [-1.539, -3.265, -3.848], [-4.618, -2.177, -2.309], [-6.157, -5.442, -2.309], [-1.539, -2.177, -2.309], [-3.079, -5.442, -2.309], [-4.618, -6.531, -2.309], [-3.079, -1.088, -2.309], [-7.696, -6.531, -2.309], [-6.157, -1.088, -2.309], [-3.079, 0.0, -0.77], [-4.618, -3.265, -0.77], [0.0, 0.0, -0.77], [-1.539, -3.265, -0.77], [-3.079, -4.354, -0.77], [-4.618, -7.619, -0.77], [-6.157, -4.354, -0.77], [-7.696, -7.619, -0.77], [-4.618, -6.531, 0.77], [-3.079, -1.088, 0.77], [-7.696, -6.531, 0.77], [-6.157, -1.088, 0.77], [-1.539, -2.177, 0.77], [-3.079, -5.442, 0.77], [-4.618, -2.177, 0.77], [-6.157, -5.442, 0.77], [-3.079, -4.354, 2.309], [-4.618, -7.619, 2.309], [-6.157, -4.354, 2.309], [-7.696, -7.619, 2.309], [0.0, 0.0, 2.309], [-1.539, -3.265, 2.309], [-3.079, 0.0, 2.309], [-4.618, -3.265, 2.309], [-1.539, -2.177, 3.848], [-3.079, -5.442, 3.848], [-4.618, -2.177, 3.848], [-6.157, -5.442, 3.848], [-7.696, -6.531, 3.848], [-6.157, -1.088, 3.848], [-4.618, -6.531, 3.848], [-3.079, -1.088, 3.848], [-0.004, -0.006, 5.403], [-1.538, -3.252, 5.395], [-3.078, -0.005, 5.403], [-4.615, -3.25, 5.387], [-6.156, -4.337, 5.398], [-7.696, -7.628, 5.381], [-3.076, -4.337, 5.369], [-4.622, -7.629, 5.364], [-3.081, -5.458, 6.865], [-4.621, -6.523, 6.874], [-4.61, -2.158, 6.94], [-7.692, -6.523, 6.908], [-6.157, -5.442, 6.943], [-1.55, -2.183, 6.967], [-6.162, -1.101, 6.973], [-3.067, -1.084, 6.982], [-3.116, -4.365, 8.37], [-4.627, -3.291, 8.401], [-4.59, -7.585, 8.372], [-7.676, -7.618, 8.392], [-1.582, -3.33, 8.454], [-6.175, -4.323, 8.482], [-3.073, -8.656, 8.482], [-6.121, -8.629, 8.505], [-4.112, -6.3, 10.122], [-4.71, -2.546, 10.482], [-7.5, -6.891, 10.499], [-1.593, -2.727, 10.622], [-0.163, -0.356, 10.886], [-3.107, -0.54, 10.891], [-6.058, -4.785, 10.955], [-4.68, -0.225, 13.13], [-4.723, -8.41, 13.205], [-5.249, -5.307, 13.495], [-2.276, -6.033, 14.203], [-4.58, -2.577, 15.098], [-6.776, -4.332, 15.601], [-8.433, -8.546, 15.692], [-1.39, -1.647, 15.479], [-6.656, -6.829, 16.72], [-2.944, -4.203, 17.059], [-3.841, -7.047, 17.238], [-5.07, -0.838, 18.169], [-5.945, -3.692, 18.124], [-2.211, -1.116, 18.365], [-7.551, -6.305, 19.516], [-3.655, -8.11, 19.791], [-2.075, -3.594, 19.609], [-4.246, -5.27, 20.085], [-6.542, -1.936, 20.978], [-6.092, -8.183, 21.207], [-3.681, -2.396, 21.518]]}}], "notes_on_the_results": {"notes": ["the search could add or remove atoms at the chemical potentials given, as if from a reservoir, and the interface energy includes what that gained; had the two crystals been their only source, with pure elements left over, the same cells would give 2.13 J/m², or less if those elements reacted in turn"]}, "run_times": ["structure search with the learned potential PET-MAD, 2 runs (131 to 160 atoms): 891 to 958 s each on 16 vCPUs (AMD EPYC).", "r²SCAN relaxation in our DFT code, 2 runs (131 to 160 atoms): 97 to 101 s each on 16 vCPUs (AMD EPYC).", "r²SCAN single point in our DFT code (160 atoms): 784 s on 16 vCPUs (AMD EPYC).", "r²SCAN single point in our DFT code (131 atoms): 202 s on 16 vCPUs (Intel Xeon)."]}